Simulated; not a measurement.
{"formula": "Ca2FeAlAsO3", "space_group": "P4/nmm", "property": "altermagnetism and spin splitting", "method": {"name": "r²SCAN", "program": "dft", "known_error": "Its classing of a given order agreed with a second analysis for all 137 antiferromagnets in our tests, so it is as sure as the calculated order and structure."}, "notes": ["These values belong to the calculated collinear order, which may well not be the real one, and another order would have others.", "In the calculated order, spins are opposed in half of the Fe–Fe pairs at 2.62 Å and in half at 3.70 Å. The real crystal's pattern can be another.", "The remaining notes are on the crystal's structure and ground state.", "In square sheets of Fe in tetrahedra, r²SCAN gives moments that are too large, and often a gap. Real crystals with such sheets are mostly metals, with smaller moments or, as in FeSe and LiFeAs, no magnetic order.", "r²SCAN can give a metal moments that are too large, or that the real one lacks, and can choose the wrong order."], "caution": "The crystal's structure or ground state is in some doubt; see the notes after the results.", "values": {"is_altermagnet": false, "largest_spin_moment_within_a_sphere_μB": 2.76}, "structure": {"origin_choice": 2, "cell": {"a": 3.7, "c": 15.618}, "sites": [["Ca", "2c", 0.25, 0.25, 0.2051], ["Ca", "2c", 0.25, 0.25, 0.4202], ["Fe", "2a", 0.75, 0.25, 0], ["Al", "2c", 0.25, 0.25, 0.6794], ["As", "2c", 0.25, 0.25, 0.8987], ["O", "2c", 0.25, 0.25, 0.5646], ["O", "4f", 0.75, 0.25, 0.3001]], "relaxed_in": "r²SCAN", "starting_structure": "a calculated one from the Materials Cloud three-dimensional crystals database, as copied in the data set Massive Atomic Diversity"}, "ground_state": {"method": "r²SCAN", "program": "dft", "energy_above_hull_meV_per_atom": 0, "magnetic_order": "antiferromagnetic"}, "notes_on_the_results": {"notes": ["It isn't an altermagnet, since a translation takes one spin's atoms to the other's, which makes the two spins' bands the same at every k-point. None of the orders that were searched is one.", "The remaining notes are on the crystal's structure and ground state.", "In its magnetic order, a distortion strains the crystal by up to 1.0% and shifts atoms by up to 0.09 Å, which is averaged out in the structure that is given."]}}